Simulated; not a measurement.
{"formula": "HgCdTe2", "space_group": "P-4m2", "property": "barrier to an ion's migration", "of": {"ion": "Te", "charge": -2, "mechanism": "vacancy", "path": "the easiest"}, "method": {"name": "r²SCAN+rVV10 in a supercell, on paths from nudged elastic bands in the learned potential PET-MAD", "program": "The DFT code, with UPET 0.3.1 and ASE 3.30 for the paths", "known_error": "For doubly charged ions in crystals without moments we have compared only four barriers with measurements, which plain r²SCAN missed by 0.1 to 0.3 eV, three of them too low."}, "notes": ["The barrier is the least energy, above the lowest form of one isolated vacancy, at which the hops that were found join into an endless path. The energy to make the vacancy, its binding to other defects, and zero-point motion are left out.", "The potential's own values, the neighbours at the saddle and the size corrections come from structures that the learned potential PET-MAD relaxed and DFT didn't. The potential was trained on r²SCAN, and has no notion of charge.", "Each energy has its own size correction, for the strain between the defect and its periodic copies, which the potential finds in a cell of 320 atoms. By a sum over point charges, the charge's interaction with its copies makes the barrier too high by about 0.5 eV divided by the static permittivity, which wasn't calculated.", "Fixed settings of the search for hops, unless a run says otherwise: BFGS relaxes the defect's forms to 0.015 eV/Å or for 150 steps, whichever comes first. A band starts with 5 to 9 images between its ends, and has springs of 1 eV/Å² and the improved tangent. FIRE moves it to 0.3 eV/Å or for 25 steps, and then, with its top image climbing and looser limits for the others, to 0.04 eV/Å or for 80 steps. A band that passes a resting place is split there. A top image that hasn't settled is then moved on its own, by BFGS. A hop is given up if its ends relax to other places, if over 0.12 eV/Å is left on its top image, or if an atom jumps over 2.2 Å between images. In a larger cell BFGS relaxes each form and saddle to 0.01 eV/Å or for 110 steps, with a saddle kept from moving along its band. Any band still running 120 minutes into the search is stopped, and so is any relaxation at 180 minutes.", "Fixed settings of DFT's correction of a hop: it takes up to 10 quasi-Newton steps, which start from the potential's force constants and move no atom over 0.2 Å. They end once the next is predicted to change the energy by under 0.02 eV, or 0.06 after the last that is allowed, and that change is added. A saddle whose first forces reach 0.15 eV/Å (rms) is also tested by a step off it, if any step is left.", "The values leave out spin–orbit coupling.", "The remaining notes are on the crystal's structure and ground state.", "The ground state's two gaps alone don't show whether spin–orbit coupling has inverted the bands.", "With spin–orbit coupling a gap in r²SCAN+rVV10 is usually too narrow, unless the bands are inverted, so it needn't be nearer the real one than the gap without."], "caution": "Some of these results are doubtful; see the notes after them.", "values": {"barrier_eV": 0.89, "path_crosses_the_crystal": "along a, or along a like direction in a separate row", "hops_calculated_in_DFT": [{"between": "two Te sites", "length_Å": 4.61, "direction": "along a", "saddle_above_the_lowest_form_eV": 0.89}, {"between": "two Te sites", "length_Å": 4.6, "direction": "along ⟨111⟩", "saddle_above_the_lowest_form_eV": 0.9}], "neighbours_of_the_moving_ion": {"at_the_limiting_saddle": "1 Hg at 2.73 Å and 4 Cd at 3.12 to 3.21 Å", "nearest_other_atom_there": "Te at 3.93 Å", "nearest_Hg_there_had_they_not_moved": "2.31 Å", "nearest_Hg_when_it_is_on_its_lattice_site": "2 at 2.83 Å"}, "size_correction_in_the_barrier_eV": 0.01, "by_the_learned_potential_alone": {"barrier_eV": 0.98, "energies_along_the_limiting_hop_without_size_correction_eV": [0.0, 0.26, 0.73, 0.8, 0.92, 0.97, 0.94, 0.82, 0.74, 0.27, 0.0], "limiting_hop_bows_by_Å": 0.6}}, "structure": {"cell": {"a": 4.615, "c": 6.511}, "sites": [["Hg", "1a", 0, 0, 0], ["Cd", "1c", 0.5, 0.5, 0.5], ["Te", "2g", 0, 0.5, 0.2511]], "relaxed_in": "r²SCAN+rVV10", "starting_structure": "an ordered model of a disordered alloy, made by putting other elements into a structure from the Materials Project or the Crystallography Open Database and relaxing it with the learned potential PET-OMat"}, "ground_state": {"method": "r²SCAN+rVV10", "program": "dft", "energy_above_hull_meV_per_atom": 5, "magnetic_order": "none"}, "notes_on_the_results": {"notes": ["The supercell has 64 atoms and repeats every 13.1 Å, with the crystal's lattice held. The vacancy is made by removing Te²⁻, against a uniform background charge, so no polaron goes with it.", "For the vacancy and the saddle, DFT's energy is that of a structure which the potential relaxed and DFT didn't, since DFT's forces on it were already small.", "On the potential's vacancy and saddle, r²SCAN+rVV10 found forces of 0.03 eV/Å (rms), so small that the energy to be gained by relaxing was only estimated.", "By the potential alone, on structures that it relaxed and with its size corrections, joining hops into one network in the ab plane takes 0.09 eV more than its own easiest path.", "Joining hops into one network in all three directions takes 1.12 eV, by a calculation that rests partly on structures which only the potential relaxed.", "To the potential this lattice is squeezed, with a mean pressure of 0.8 GPa, which can shift its own values.", "In the supercell the potential has 0.97 eV for the saddle that limits its own easiest path, and on the same structures, with no atom moved, a second potential, PET-OMat, has 0.64 eV.", "The search follows a limited number of forms and hops, and can miss a lower path. Of 6 candidate hops, 4 were followed to a saddle.", "The remaining notes are on the crystal's structure and ground state.", "In r²SCAN+rVV10, a gap as narrow as this crystal's is often half the real one, or less."]}, "run_times": {"this_property": ["The learned potential PET-MAD, relaxations and nudged elastic bands for a vacancy's hops (63 atoms, at least 4 paths, minima and saddles relaxed again with 319 atoms): 3.3 min on 16 vCPUs (AMD EPYC).", "The learned potential PET-MAD, finite-difference Hessian to precondition DFT's steps, 3 runs (63 atoms): 40 to 42 s each on 4 vCPUs (AMD EPYC), summing to 2.0 min.", "r²SCAN+rVV10 single point, 4 runs (63 atoms, 4 k-points, charged cell): 27 to 33 s each on 16 vCPUs (AMD EPYC), summing to 2.1 min.", "Together these used 94 vCPU-minutes."]}}